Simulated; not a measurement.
{"formula": "AuInS", "space_group": "P2_1/c", "property": "Seebeck coefficient against doping and temperature", "of": {"carriers": "electrons"}, "method": {"name": "Boltzmann equation at a constant relaxation time, on HSE06's bands with spin–orbit coupling, as our own script fitted them to its levels and r²SCAN's", "program": "The DFT code and BoltzTraP2 26.3.1", "known_error": "In our only tests with gaps over 1 eV in r²SCAN, on three oxides and TiCoSb, whose gaps reach 2.2 eV, it fell short of all 14 measured coefficients, typically by a third."}, "notes": ["BoltzTraP2 interpolated the bands from 568 k-points that symmetry leaves distinct, and misses further points near the edges by about 2 meV.", "Each mass is that of one parabolic band with as many electrons and the same conductivity or Seebeck coefficient.", "The values without an axis are for grains of all orientations side by side. In so low a symmetry the axes are the conductivity's principal ones, which are found anew at each doping and temperature.", "While one sign of carrier conducts, the coefficient depends on how the relaxation time changes with energy, and not on its length. The second set of values has scattering in proportion to the density of states, which in doped crystals missed measurements by more, nearly always falling short, and sometimes had the wrong sign.", "Doping only moves the Fermi level in the static crystal's bands, which is crude at 10²¹ per cm³. Phonon drag and polarons are left out, and whether the crystal can be so doped or so heated isn't calculated.", "The remaining notes are on the crystal's structure and ground state.", "The gap in r²SCAN is typically 20 to 30% too narrow, by our tests."], "values": {"net_doping_per_cm3": [1e+18, 1e+19, 1e+20, 1e+21], "seebeck_coefficient_microvolt_per_K": {"300 K": [-515, -318, -136, -39], "600 K": [-600, -403, -211, -72], "900 K": [-652, -455, -261, -99]}, "seebeck_coefficient_with_scattering_by_density_of_states_microvolt_per_K": {"300 K": [-481, -285, -108, -12], "600 K": [-562, -365, -175, -26], "900 K": [-605, -408, -214, -45]}, "seebeck_coefficient_by_axis_microvolt_per_K": {"best conducting": {"300 K": [-496, -298, -111, -41], "600 K": [-564, -366, -173, -78], "900 K": [-607, -409, -214, -110]}, "second": {"300 K": [-560, -363, -172, -51], "600 K": [-640, -441, -243, -92], "900 K": [-682, -487, -289, -122]}, "third": {"300 K": [-608, -412, -219, -21], "600 K": [-685, -486, -282, -39], "900 K": [-719, -522, -320, -56]}}, "conductivity_over_relaxation_time_1e18_per_ohm_m_s": {"300 K": [0.062, 0.62, 6.1, 63], "600 K": [0.062, 0.62, 6.2, 61], "900 K": [0.061, 0.61, 6.1, 58]}, "conductivity_over_relaxation_time_by_axis_1e18_per_ohm_m_s": {"best conducting": {"300 K": [0.14, 1.4, 12, 69], "600 K": [0.11, 1.1, 10, 67], "900 K": [0.093, 0.92, 8.6, 65]}, "second": {"300 K": [0.031, 0.32, 4.0, 65], "600 K": [0.044, 0.45, 4.9, 64], "900 K": [0.052, 0.52, 5.5, 62]}, "third": {"300 K": [0.013, 0.14, 2.0, 54], "600 K": [0.028, 0.28, 3.3, 52], "900 K": [0.039, 0.4, 4.3, 48]}}, "undoped_seebeck_coefficient_microvolt_per_K": {"900 K": -75}, "undoped_seebeck_coefficient_with_scattering_by_density_of_states_microvolt_per_K": {"900 K": -271}, "undoped_seebeck_coefficient_by_axis_microvolt_per_K": {"best conducting": {"900 K": 279}, "second": {"900 K": -701}, "third": {"900 K": 67}}, "undoped_conductivity_over_relaxation_time_1e18_per_ohm_m_s": {"900 K": 0.0034}, "undoped_conductivity_over_relaxation_time_by_axis_1e18_per_ohm_m_s": {"best conducting": {"900 K": 0.0044}, "second": {"900 K": 0.0031}, "third": {"900 K": 0.0025}}, "undoped_carriers_of_each_sign_per_cm3": {"900 K": 3e+16}, "fermi_level_above_the_conduction_band_bottom_eV": {"300 K": [-0.09, -0.03, 0.05, 0.31], "600 K": [-0.24, -0.12, 0.02, 0.3], "900 K": [-0.4, -0.22, -0.03, 0.28]}, "conductivity_mass_in_electron_masses": {"300 K": [0.45, 0.45, 0.46, 0.45], "600 K": [0.46, 0.46, 0.46, 0.46], "900 K": [0.46, 0.46, 0.46, 0.48]}, "seebeck_mass_in_electron_masses": {"300 K": [1.2, 1.2, 1.1, 1.3], "600 K": [1.1, 1.1, 1.1, 1.2], "900 K": [1.2, 1.2, 1.2, 1.2]}, "highest_power_factor_over_relaxation_time_1e10_W_per_m_K2_s": {"300 K": 11, "600 K": 32, "900 K": 60}, "doping_at_that_power_factor_per_cm3": {"300 K": 1e+20, "600 K": 7e+20, "900 K": 6e+20}, "seebeck_coefficient_at_that_power_factor_microvolt_per_K": {"300 K": -131, "600 K": -84, "900 K": -126}, "with_a_coefficient_of_at_least_100_microvolt_per_K": {"highest_power_factor_over_relaxation_time_1e10_W_per_m_K2_s": {"600 K": 32}, "doping_at_that_power_factor_per_cm3": {"600 K": 5e+20}, "seebeck_coefficient_at_that_power_factor_microvolt_per_K": {"600 K": -102}}, "gap_of_these_bands_eV": 1.37}, "structure": {"cell": {"a": 6.608, "b": 6.419, "c": 7.206, "beta": 114.58}, "sites": [["Au", "4e", 0.2342, 0.2417, 0.2561], ["In", "4e", 0.3674, 0.6139, 0.1963], ["S", "4e", 0.1397, 0.6263, 0.8017]], "relaxed_in": "r²SCAN", "starting_structure": "a calculated one from the Alexandria database"}, "ground_state": {"method": "r²SCAN", "program": "dft", "energy_above_hull_meV_per_atom": 42, "magnetic_order": "none"}, "notes_on_the_results": {"notes": ["The bands are r²SCAN's, corrected by a fit to HSE06's own levels at 51 k-points. Near the edges the fit misses a point that is left out of it by about 8 meV, on average.", "The bands have a gap of 1.37 eV, against a gap of 1.15 eV in r²SCAN with spin–orbit coupling.", "Within 0.3 eV of their bottom, the conduction bands have minima at the zone-boundary point k = (0.5, 0, 0) (one valley), at a point near k = (0.5, 0.3, 0) (2 valleys, 0.23 eV higher) and at Γ (one valley, 0.23 eV higher). Here k is in the reciprocal axes of the conventional cell. Valleys with a barrier of under 15 meV between them count as one.", "The undoped values hang on the gap, and the coefficient above all on the assumption that electrons and holes have the same relaxation time. At 900 K they hold only for a perfect crystal, since a real one's defects can outnumber so few carriers. At 300 and 600 K the gap is too wide for the sums to give them.", "The highest power factor is sought among the dopings of 10¹⁷ to 10²¹ per cm³ that give the coefficient the carriers' own sign, and leave the Fermi level within 0.5 eV of the gap. At 600 K its coefficient is under 100 μV/K in size, so the carriers' own conduction of heat would leave a poor thermoelectric."]}, "run_times": {"this_property": ["r²SCAN+SOC single point with band energies, 12 runs (12 atoms, 36 k-points): from 19 s (bands at 7 k-points) to 83 s (bands at 87 k-points) on 16 vCPUs (Intel Xeon), summing to 9.6 min.", "Gaussian-process model of a hybrid's correction to the bands, 4 runs: 2 s each on 4 vCPUs (Intel Xeon), summing to 8 s.", "HSE06+SOC single point with band energies, 4 runs (12 atoms, 20 k-points, light settings): from 1.7 min (bands at 9 k-points) to 2.6 min (bands at 12 k-points) on 32 vCPUs (Intel Xeon), summing to 9.4 min.", "BoltzTraP2, band interpolation and Boltzmann transport (12 atoms, 8 bands, 568 irreducible k-points): 20 s on 4 vCPUs (Intel Xeon).", "BoltzTraP2, band interpolation and search for valleys (12 atoms, 8 bands, 568 irreducible k-points): 17 s on 4 vCPUs (Intel Xeon).", "Together these used 7.6 vCPU-hours."]}}